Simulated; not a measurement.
{"fragment": "CHCHCCHC", "formula": "C5H3", "face": "Co(0001)", "about": "Part of a network of reactions for the thermal atomic layer deposition of Co on itself. The slab was cut from the crystal at rev-vdW-DF2's lattice (a = 2.478, c = 4.003 Å), and is 6.0 Å thick, with its lowest 50% of atoms held. It's a magnet in rev-vdW-DF2, with up to 1.7 μB on an atom, and the learned potentials that proposed its structures take no spin. In rev-vdW-DF2's tests of this slab with Cl, CO and an adatom, a finer k-mesh than the energies' moved an energy of adsorption by up to 0.02 eV (1.2%), a wider cell (where the site was the same) by 0.01 eV (0.7%), and more held layers by 0.02 eV (0.9%), where the percentages are of those energies' mean size. r²SCAN+rVV10 makes the clean slab a stronger magnet than rev-vdW-DF2 does (1.80 μB an atom against 1.67), and can stand apart on it: counted from CH₄ and H₂, it puts a C atom 0.67 eV higher, against at most 0.13 on the pure metals without spin.", "method": "Plane-wave PAW DFT. rev-vdW-DF2 made the structures and vibrations, from starts that learned potentials proposed, and r²SCAN+rVV10, optB88-vdW and RPBE are single points on those structures. optB88-vdW is close kin to rev-vdW-DF2, so their agreement shows little, and RPBE has no dispersion, so it binds large fragments too weakly. A star marks what is adsorbed. Each fragment is alone in its cell on a clean face, where a film that grows is crowded and rough. Energies are electronic, with no zero-point energy unless they say so. The slab is Co64, with its lowest 32 atoms held, in a cell of 0.85 nm² by 22.5 Å, with a dipole correction. Its k-mesh is 2×2 shifted for structures and 3×3 shifted for energies, which are extrapolated from a Gaussian smearing of 0.2 eV. Each energy had a search for lower electronic states. rev-vdW-DF2's also tested for a magnet, and the other methods have spin only where it found one. Free molecules and solids were relaxed in rev-vdW-DF2 too, in cells and meshes of their own, and each method has one cutoff for them and the slab. Atoms count as bonded within 1.22 times the sum of their covalent radii plus 0.1 Å, and hollows of different stacking aren't told apart. Wavenumbers are with the slab held still, so by the reduced mass the stretch of a bond to one of its atoms is too low, by up to about half where that atom is much the lighter.", "search": "The learned potential PET-MAD relaxed 112 starts, which were made by docking it at random sites. It then tried 96 changes to the lowest. Another learned potential relaxed 144 more starts. DFT relaxed 2 of the proposed structures.", "known_errors": ["Against 9 binding energies of H, O and small molecules on Ru, Rh and Ir, derived from measurements, the mean absolute error was 0.33 eV (29% of the mean size) in rev-vdW-DF2, 0.49 (43%) in r²SCAN+rVV10, 0.33 (29%) in optB88-vdW and 0.29 (25%) in RPBE. In rev-vdW-DF2, all of them were too strong. RPBE's error is mostly that of NH₃ and two alkanes, which it binds too weakly or not at all. In rev-vdW-DF2, 7 differences between them of over 0.2 eV (0.61 on average) were 25% off, and 100% had the right sign. So rev-vdW-DF2 missed our pass mark (0.2 eV and 25%, with differences under 50% off and 85% right in sign). Trends between faces are barely tested. No measured case had a halogen, a precursor or a large ligand, or was on Mo or a compound.", "A random 75 early fragments were searched again, about three times as hard and from another seed. In rev-vdW-DF2 that found a state over 0.1 eV lower (3% of a mean formation energy) in 6 of them, by at most 0.8 eV. The larger ones among them had had about 50 to 65 starts on PET-MAD, where later ones have 112."], "first_starts_that_became_something_else_on_PET-MAD": {"CHCCCHC* + H*": 2, "CHCHC(C)CH*": 1, "CHCHCCCH*": 1, "cyclo[CCHCCHCH]*": 1, "others": 2}, "formation_energy_eV": {"reaction": "5 CH4(g) → CHCHCCHC* + 8.5 H2(g)", "rev-vdW-DF2": 5.5, "r²SCAN+rVV10": 6.65, "optB88-vdW": 5.66, "RPBE": 7.58, "range": "2.08 eV, 33% of their mean size (1.15 eV without RPBE)", "signs": "agree"}, "in_rev-vdW-DF2": {"bonded": "C to 3 Co (×3); C to 1 Co (×2)", "bonds_to_the_slab_Å": {"C1–Co(s)": [1.85, 1.86, 1.93], "C2–Co(s)": [2.09], "C4–Co(s)": [1.93, 2.17, 2.25], "C5–Co(s)": [2.11], "C7–Co(s)": [1.93, 2.06, 2.13]}, "own_bonds_Å": {"C1–C2": 1.42, "C2–H3": 1.1, "C2–C4": 1.44, "C4–C5": 1.44, "C5–H6": 1.1, "C5–C7": 1.42, "C7–H8": 1.12}, "bader_charge_e": -1.28, "bader_charges_e": {"C1": -0.52, "C2": -0.08, "H3": 0.05, "C4": -0.29, "C5": -0.09, "H6": 0.04, "C7": -0.42, "H8": 0.03}, "work_function_eV": {"clean": 5.21, "with_it": 4.66}, "d_band_centre_of_the_bonded_atoms_when_clean_eV": -1.39, "moment_of_the_cell_μB": {"clean": 106.89, "with_it": 103.02}, "largest_move_of_a_slab_atom_Å": 0.09, "wavenumbers_cm-1": "199 230 253 319 383 396 419 443 494 555 586 701 806 860 983 1110 1120 1183 1184 1293 1337 2790 2966 2984", "poses_and_their_eV_above_it_on_the_structures_mesh": [["C to 3 Co (×3); C to 1 Co (×2)", 0.0], ["C to 3 Co (×3); C to 1 Co (×2)", 0.11]], "structure_Å": "C1 0.00 0.00 1.19; C2 0.31 1.12 2.01; H3 -0.31 1.41 2.88; C4 1.37 1.97 1.53; C5 1.60 3.28 2.08; H6 1.03 3.60 2.96; C7 2.53 4.18 1.47; H8 2.68 5.12 2.05; Co(s) -0.09 1.51 0.00; Co(s) 1.24 -0.75 0.02; Co(s) -1.31 -0.71 0.09; Co(s) 2.46 1.42 0.04; Co(s) 1.14 3.65 0.06; Co(s) 3.70 3.58 0.06; Co(s) 2.43 5.75 0.03"}, "doubts": ["Some of these results are doubtful; see the notes after them."], "notes_on_the_results": {"doubts": ["It changes the cell's moment by -3.9 μB in rev-vdW-DF2, but by -1.7 in r²SCAN+rVV10, so their magnetic states may differ."]}, "run_times": ["a search for a fragment's poses with the learned potential PET-MAD (72 atoms): 540 s on 16 vCPUs (Intel Xeon).", "relaxations with a learned potential, and not DFT (72 atoms): 14 s on one shared H100.", "rev-vdW-DF2 relaxation of a slab, 3 runs (64 to 72 atoms): 82 to 173 s each on 16 vCPUs (AMD EPYC, Intel Xeon).", "rev-vdW-DF2 single point on a slab, with a search for lower electronic states, 3 runs (64 to 72 atoms): 138 to 294 s each on 16 vCPUs (AMD EPYC, Intel Xeon).", "r²SCAN+rVV10 single point on a slab, with a search for lower electronic states, 2 runs (64 to 72 atoms): 241 to 325 s each on 16 vCPUs (AMD EPYC).", "optB88-vdW single point on a slab, with a search for lower electronic states, 2 runs (64 to 72 atoms): 191 to 277 s each on 16 vCPUs (Intel Xeon).", "RPBE single point on a slab, with a search for lower electronic states, 2 runs (64 to 72 atoms): 124 to 153 s each on 16 vCPUs (AMD EPYC).", "rev-vdW-DF2 force constants of an adsorbate by finite differences in the DFT code, 2 runs (72 atoms): 424 to 467 s each on 16 vCPUs (AMD EPYC)."]}